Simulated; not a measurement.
{"formula": "SrAu2Si2", "space_group": "I4/mmm", "property": "electron–phonon coupling and superconductivity", "method": {"name": "Harmonic phonons and their coupling to the electrons by linear response in r²SCAN, without spin–orbit coupling, and then the isotropic Eliashberg equations, with an assumed μ* of 0.13, the conventional value (arXiv:cond-mat/9604124), which we take at the phonons' root mean square energy", "program": "dft", "known_error": "In our tests on 39 superconductors it gave 0.3 to 5.5 times the measured transition temperature, and typically 1.3 times, on 20 its λ was typically 1.5 times the value inferred from experiment, and a few metals that hardly superconduct, or don't, got transitions of up to 12 K."}, "notes": ["The mesh of phonons stands for a supercell 13 Å wide. The electrons' smearing of 0.4 eV, with which the phonons were calculated, can hide a weak charge-density wave. For the sums over the Fermi surface, the phonons and their coupling were interpolated onto a much denser mesh.", "Spin–orbit coupling is left out, which may matter with Au.", "Our own script gets the gap at 0 K, which is Δ and not 2Δ, from the isotropic transition by Mitrović's fit, the coherence length from that gap, and the penetration depth from λ and the plasma energy, as means over directions for a crystal without defects."], "caution": "Some of these results are doubtful; see the notes after them.", "structure": {"cell": {"a": 4.429, "c": 10.126}, "sites": [["Sr", "2a", 0, 0, 0], ["Au", "4d", 0, 0.5, 0.25], ["Si", "4e", 0, 0, 0.3829]], "relaxed_in": "r²SCAN", "starting_structure": "a calculated one from the Materials Project"}, "values": {"electron_phonon_coupling_lambda": 0.48, "lambda_by_the_element_that_moves": {"Sr": 0.03, "Au": 0.28, "Si": 0.17}, "three_lowest_branches_share_of_lambda_percent": 33, "most_strongly_coupled_share_of_the_zone_that_gives_half_of_lambda_percent": 45, "superconducting_temperature_K": 0.65, "superconducting_temperature_at_other_mu_star_K": {"0.10": 1.2, "0.16": 0.32}, "superconducting_temperature_anisotropic_K": 0.8, "superconducting_temperature_by_mcmillans_formula_K": 0.84, "superconducting_temperature_by_allen_and_dynes_formula_K": 0.86, "superconducting_gap_meV": 0.099, "london_penetration_depth_nm": 42, "coherence_length_nm": 1300, "sommerfeld_coefficient_with_phonon_enhancement_mJ_per_K2_per_mol_of_formula_units": 5.2, "states_of_both_spins_at_fermi_level_per_eV_per_atom": 0.3, "plasma_energy_eV": 5.7, "root_mean_square_fermi_speed_1e6_m_per_s": 0.91, "coupling_weighted_logarithmic_mean_phonon_energy_meV": 12, "coupling_weighted_root_mean_square_phonon_energy_meV": 21, "lambda_times_mean_square_phonon_energy_meV2": 200, "phonon_energy_below_which_half_of_lambda_lies_meV": 7.8, "highest_phonon_energy_meV": 48}, "ground_state": {"method": "r²SCAN", "program": "dft", "energy_above_hull_meV_per_atom": 7, "magnetic_order": "none"}, "notes_on_the_results": {"notes": ["The anisotropic transition temperature is from equations that let the gap vary over the Fermi surface, and follow the density of states away from the Fermi level. At a quarter of that temperature, the middle 90% of the states at the Fermi level have gaps of 0.081 to 0.157 meV, a spread of 67% of their mean. With a transition under 1 K, that spread is unsure, and isn't among the values.", "With an eighth of the points on the mesh for the Fermi surface, λ comes out within 1%, and the transition within 0.1 K. The full mesh's density of states is within 3% of the converged one. The phonons' own mesh wasn't refined. At q = (0.5, 0, 0.5) in the reciprocal axes of the cell that is given, where a distortion would double the primitive cell, the phonons are merely interpolated, so an instability there could be missed.", "The remaining notes are on the crystal's structure and ground state.", "Learned potentials relaxed some other structures of this formula and put them higher, and DFT didn't calculate them, so one may still be lower."]}, "run_times": {"this_property": ["r²SCAN single point, 2 runs (5 atoms): 7 s (5×5×5 k-mesh) and 12 s (864 k-points) on 4 vCPUs (AMD EPYC).", "r²SCAN relaxation (5 atoms, 400 k-points, 4 steps): 10 s on 4 vCPUs (AMD EPYC).", "r²SCAN DFPT electron–phonon coupling with its ground state, Boltzmann resistivity and Eliashberg equations (5 atoms, 432 k-points, 16-point q-mesh, 8,192-point fine k- and q-mesh): 36 min on 16 vCPUs (AMD EPYC).", "Together these used 9.5 vCPU-hours."]}}